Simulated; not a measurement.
{"formula": "Zr5S4", "space_group": "I4/m", "property": "electric field gradients and quadrupole couplings", "method": {"name": "r²SCAN", "program": "dft", "known_error": "In our tests on 74 crystals, 83 quadrupole couplings of various elements lay typically 10% from the measured ones, and within 25% four times in five, though small ones can be far off."}, "notes": ["The gradients are for atoms at rest. Vzz is the tensor's principal value of largest size. A coupling is the size of eQVzz/h, for the isotope's tabulated quadrupole moment Q (Stone, IAEA, INDC(NDS)-0833, 2021). A site's number counts its element's sites in the structure's order."], "caution": "Some of these results are doubtful; see the notes after them.", "structure": {"cell": {"a": 10.199, "c": 3.56}, "sites": [["Zr", "2a", 0, 0, 0], ["Zr", "8h", 0.2983, 0.3718, 0], ["S", "8h", 0.0617, 0.259, 0]], "relaxed_in": "r²SCAN", "starting_structure": "a calculated one from the Alexandria database"}, "values": {"sites": {"Zr1": {"Vzz_1e21_V_per_m2": -14.5, "asymmetry": 0.0, "isotope": "91Zr", "quadrupole_coupling_size_MHz": 61.7, "highest_NQR_line_MHz": 18.5}, "Zr2": {"Vzz_1e21_V_per_m2": -5.46, "asymmetry": 0.64, "isotope": "91Zr", "quadrupole_coupling_size_MHz": 23.2, "highest_NQR_line_MHz": 6.53}, "S": {"Vzz_1e21_V_per_m2": 1.51, "asymmetry": 0.18, "Vzz_axis": "at right angles to c (towards a neighbouring Zr)", "isotope": "33S", "quadrupole_coupling_size_MHz": 2.53, "highest_NQR_line_MHz": 1.27}}}, "ground_state": {"method": "r²SCAN", "program": "dft", "energy_above_hull_meV_per_atom": 210, "magnetic_order": "none"}, "notes_on_the_results": {"notes": ["By Löwdin's projections, S's p orbital along the axis of Vzz holds 1.51 electrons, and the two across it 1.54 each on average. These counts move charge from anions to cations, so they compare only between sites with like neighbours, and to about 0.03 electron. In our tests an imbalance of under 0.2 electron followed the gradient poorly.", "At Zr1 and Zr2, a coarser mesh of k-points may change the gradient by up to a quarter, or by 0.04 × 10²¹ V/m² where it is small."]}, "run_times": {"this_property": ["r²SCAN single point with electric field gradients, 2 runs (9 atoms): 8 s (1,029 k-points) and 15 s (2,187 k-points) on 16 vCPUs (AMD EPYC).", "r²SCAN single point (9 atoms, 648 k-points): 23 s on 4 vCPUs (AMD EPYC).", "Together these used 7.7 vCPU-minutes."]}}